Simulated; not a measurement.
{"material": "amorphous SiO₂/largely crystalline HfO₂ with an oxide layer of 75% Ag and 25% Sr", "family": "dipole layers between amorphous silica and largely crystalline hafnia", "design": {"dopant": "Ag", "codopant": "Sr", "share": 25}, "added_cations_1e14_per_cm2": {"Ag": 5.44, "Sr": 1.81}, "method": "Learned potentials made this structure. NEP89 quenched the two films, and PET-MAD relaxed them, and then, with every mass set to 25 u, melted the middle of the stack at 5000 K, held it at 3200 K for 4.5 ps, cooled it to 1400 K in 9 ps and then to 100 K, and relaxed it. r²SCAN at 500 eV (PAW, Γ point, dipole correction) then relaxed it for up to 12 steps, towards 0.12 eV/Å. Atoms tagged 0 stayed where the potentials put them, and those tagged 2 moved as one body. The undoped stacks' and crystalline oxides' values were calculated beforehand in the DFT code, with the same PAW files. A threshold shift is the vacuum step of a blank, which is the same stack with a layer of HfO₂, less this stack's.", "check_against_measurements": "This method missed its check: for six elements, differences between mean shifts were 0.32 V off, where 0.25 was allowed and predicting no change gives 0.44. That supports a large change's direction, and not its size. The other quantities are unchecked. No measured shift was compared for Ag. Measured with Sr alone, in other stacks: the most negative of five caps of unknown dose (Kirsch et al., Applied Physics Letters, 2008), whose shifts were 0.25 to 0.6 V in size (Sivasubramani et al., VLSI Symposium 2007).", "limits": "There is no silicon channel, gate metal or fixed charge, and the layer was put at the interface by hand. The potentials have no explicit long-range electrostatics. PET-MAD's energies favour large dipoles more than r²SCAN's do, so it probably exaggerates differences between layers. The slab's free faces can set its gap. The melt's height is fixed by an assumed volume for each oxide, which the added thickness mostly repeats.", "note": "This is one small glass. Its step scatters from glass to glass by 0.6 to 1.2 V, depending on the layer, so only the mean of many is a prediction. A state's shares are as the DFT code divides it among the atoms, and another division would give other shares.", "zero_of_the_shifts": "The blank only adds HfO₂ to HfO₂, which should shift nothing, yet its vacuum step lies 0.26 ± 0.05 V from that of the stack with no layer, for an unknown cause. So the zero of these shifts is unsure by about that much, and those from the blank were mostly more negative than the measured ones.", "threshold_shift_of_all_cells_V": {"mean": -1.051, "standard_error": 0.075, "cells": 123, "mean_from_the_stack_with_no_layer": -0.787}, "r2SCAN": {"vacuum_step_hafnia_less_silica_eV": 0.063, "slab_gap_eV": 2.265, "highest_filled_state_shares": {"Si": 0.02, "O": 0.39, "Hf": 0.01, "Sr": 0.0, "Ag": 0.58}, "lowest_empty_state_shares": {"Si": 0.06, "O": 0.44, "Hf": 0.02, "Sr": 0.02, "Ag": 0.45}, "threshold_shift_V": -1.436, "largest_force_left_eV_per_angstrom": 0.059, "dopants": {"Ag": {"effective_coordination_number": 2.65, "oxygen_bond_angstrom": 2.237, "share_of_its_oxygens_on_Si": 0.92, "share_of_its_oxygens_on_Hf": 0.31}, "Sr": {"effective_coordination_number": 5.42, "oxygen_bond_angstrom": 2.569, "share_of_its_oxygens_on_Si": 0.75, "share_of_its_oxygens_on_Hf": 0.5}}, "Si_O_Si_bridges": 39, "oxygens_on_one_Si": 18, "O_O_bonds": 0}, "structure_from_the_learned_potentials": {"cell_angstrom": [10.5, 10.5, 29.0], "elements": "Si Si Si O Si O Si O O O O Si Si Si Si O O Si O Si Si O O Si O Si O O Si O O Si O Si O Si Si O Si Si Si O O O O O O O O Si O O O O Si O O O O O O O O O O O O O O O O O O Hf Hf O O O O O O O O O Hf O O O O O O O O Hf O O O Hf O Hf O O Hf O Hf Hf Hf O O O Hf O O Hf Hf O O Hf O O Hf Hf O O O Hf Hf O O Hf Hf O Hf O O O O Hf Hf O O Hf O O Sr O Ag Ag O Ag Ag O Sr O Ag Ag O", "tags": "1011110001110111010111011010011010000100011100000101010010010000010101112111121121112221222121112212112211222222221122221121211112112121121212211111111111111", "positions_angstrom": [[9.85, 1.908, 13.744], [4.583, 10.281, 6.337], [5.995, 4.778, 12.631], [0.419, 6.883, 18.084], [0.655, 6.639, 16.468], [8.387, 3.711, 10.296], [7.96, 3.932, 8.723], [3.571, 0.845, 5.579], [2.392, 4.998, 7.841], [2.782, 8.61, 11.863], [5.993, 6.932, 9.881], [7.044, 7.254, 11.074], [2.43, 1.911, 6.096], [1.871, 7.469, 11.235], [5.269, 2.703, 10.713], [2.98, 0.669, 10.014], [4.439, 0.126, 7.94], [1.0, 3.923, 15.321], [9.932, 1.533, 7.596], [8.258, 2.224, 10.987], [7.564, 0.466, 15.378], [4.55, 5.093, 13.329], [4.771, 2.489, 9.118], [8.002, 8.122, 16.022], [5.62, 4.268, 11.07], [3.667, 1.329, 8.742], [2.831, 6.659, 10.096], [2.744, 3.464, 5.668], [8.448, 7.494, 6.894], [6.709, 6.279, 12.357], [6.562, 10.287, 14.25], [3.612, 7.319, 6.624], [10.427, 3.389, 14.158], [7.721, 10.218, 6.156], [0.664, 5.128, 5.975], [2.115, 6.365, 8.673], [6.062, 6.389, 8.363], [8.459, 9.715, 15.94], [2.249, 4.91, 6.216], [8.604, 1.15, 8.449], [9.87, 1.815, 5.992], [4.178, 2.301, 11.826], [0.52, 8.236, 10.465], [8.611, 7.064, 10.544], [9.361, 3.34, 5.654], [0.924, 1.578, 5.527], [7.606, 2.42, 8.264], [9.434, 7.773, 8.172], [8.337, 8.736, 5.854], [9.972, 7.284, 9.612], [4.711, 6.505, 7.502], [6.677, 1.85, 10.985], [7.852, 10.403, 7.768], [1.333, 2.705, 16.313], [9.651, 4.77, 6.398], [9.295, 4.494, 7.97], [0.538, 6.126, 9.166], [6.132, 10.405, 5.81], [3.072, 6.178, 5.568], [9.144, 2.095, 12.297], [4.128, 8.732, 6.038], [7.008, 7.414, 7.588], [8.808, 6.131, 6.064], [6.715, 4.896, 8.352], [2.352, 7.602, 7.634], [0.51, 0.847, 13.837], [8.712, 0.802, 5.412], [8.63, 1.566, 14.777], [2.51, 1.845, 7.723], [8.987, 1.059, 10.018], [6.635, 8.659, 11.795], [0.117, 5.159, 15.957], [8.703, 1.668, 23.514], [2.43, 6.845, 18.717], [8.924, 10.402, 19.409], [4.509, 7.584, 14.337], [6.744, 1.392, 16.397], [8.673, 3.419, 21.56], [9.978, 1.777, 19.902], [4.865, 10.405, 17.947], [1.018, 8.654, 23.588], [8.695, 7.094, 17.021], [4.35, 6.934, 18.038], [9.376, 5.192, 19.791], [4.827, 5.157, 22.044], [8.706, 8.661, 23.524], [8.67, 10.408, 21.568], [2.079, 4.898, 19.164], [5.947, 3.41, 21.748], [3.457, 1.661, 23.526], [8.676, 6.919, 21.558], [4.671, 1.66, 19.942], [0.703, 6.913, 21.759], [3.283, 3.397, 19.496], [0.317, 7.798, 15.444], [2.233, 1.608, 19.043], [3.458, 8.652, 23.514], [7.417, 6.91, 23.14], [2.333, 4.518, 14.62], [10.083, 5.165, 22.045], [7.48, 1.431, 19.284], [4.81, 8.861, 19.98], [7.411, 3.414, 23.14], [3.424, 6.89, 21.566], [5.563, 5.208, 18.175], [3.433, 10.336, 19.466], [10.083, 8.66, 22.057], [3.417, 10.414, 21.569], [3.418, 3.401, 21.56], [3.456, 5.148, 23.52], [10.084, 1.662, 22.052], [1.016, 1.663, 23.582], [1.014, 5.162, 23.578], [7.414, 10.412, 23.148], [5.783, 8.438, 18.28], [2.329, 6.477, 16.581], [0.695, 3.412, 21.762], [2.168, 10.408, 23.158], [6.268, 8.658, 23.572], [0.696, 10.41, 21.774], [8.57, 3.337, 19.412], [6.23, 8.296, 13.815], [6.262, 5.161, 23.57], [6.858, 6.625, 18.832], [8.704, 5.169, 23.511], [3.895, 5.885, 15.139], [5.826, 1.757, 18.18], [2.284, 8.833, 18.992], [5.435, 5.228, 16.115], [2.166, 6.904, 23.151], [8.921, 7.042, 19.102], [7.624, 9.073, 18.729], [4.826, 1.662, 22.05], [9.856, 8.647, 19.952], [6.264, 1.667, 23.573], [10.177, 0.174, 17.819], [6.989, 3.751, 18.21], [4.834, 8.656, 22.048], [0.528, 1.904, 17.974], [5.942, 10.411, 21.764], [7.989, 7.572, 14.463], [2.167, 3.408, 23.149], [5.949, 6.906, 21.749], [4.704, 4.883, 19.935], [7.938, 3.983, 15.717], [6.378, 8.273, 16.25], [5.237, 1.123, 13.231], [4.554, 9.851, 11.091], [4.467, 3.283, 17.861], [10.131, 7.12, 13.406], [1.68, 9.986, 12.896], [6.944, 3.867, 13.496], [2.597, 4.247, 12.202], [1.304, 6.32, 12.189], [0.487, 9.985, 15.733], [0.863, 0.239, 10.276], [9.542, 3.187, 17.712]]}, "structure_after_r2SCAN": {"cell_angstrom": [10.5, 10.5, 29.0], "elements": "Si Si Si O Si O Si O O O O Si Si Si Si O O Si O Si Si O O Si O Si O O Si O O Si O Si O Si Si O Si Si Si O O O O O O O O Si O O O O Si O O O O O O O O O O O O O O O O O O Hf Hf O O O O O O O O O Hf O O O O O O O O Hf O O O Hf O Hf O O Hf O Hf Hf Hf O O O Hf O O Hf Hf O O Hf O O Hf Hf O O O Hf Hf O O Hf Hf O Hf O O O O Hf Hf O O Hf O O Sr O Ag Ag O Ag Ag O Sr O Ag Ag O", "tags": "1011110001110111010111011010011010000100011100000101010010010000010101112111121121112221222121112212112211222222221122221121211112112121121212211111111111111", "positions_angstrom": [[9.969, 2.017, 13.682], [4.583, 10.281, 6.337], [6.004, 4.816, 12.562], [0.554, 7.039, 17.977], [0.778, 6.773, 16.365], [8.405, 3.728, 10.281], [7.96, 3.932, 8.723], [3.571, 0.845, 5.579], [2.392, 4.998, 7.841], [2.763, 8.58, 11.886], [5.984, 6.95, 9.871], [7.052, 7.284, 11.048], [2.43, 1.911, 6.096], [1.851, 7.457, 11.229], [5.286, 2.724, 10.699], [2.988, 0.652, 10.013], [4.439, 0.126, 7.94], [1.087, 4.038, 15.277], [9.932, 1.533, 7.596], [8.281, 2.252, 10.985], [7.674, 0.582, 15.277], [4.561, 5.143, 13.241], [4.771, 2.489, 9.118], [8.139, 8.247, 15.903], [5.646, 4.29, 11.007], [3.667, 1.329, 8.742], [2.824, 6.668, 10.09], [2.744, 3.464, 5.668], [8.448, 7.494, 6.894], [6.733, 6.309, 12.323], [6.671, 10.405, 14.149], [3.612, 7.319, 6.624], [10.54, 3.504, 14.083], [7.721, 10.218, 6.156], [0.664, 5.128, 5.975], [2.115, 6.365, 8.673], [6.062, 6.389, 8.363], [8.59, 9.839, 15.809], [2.249, 4.91, 6.216], [8.604, 1.15, 8.449], [9.87, 1.815, 5.992], [4.181, 2.341, 11.802], [0.528, 8.239, 10.434], [8.608, 7.06, 10.512], [9.361, 3.34, 5.654], [0.924, 1.578, 5.527], [7.606, 2.42, 8.264], [9.434, 7.773, 8.172], [8.337, 8.736, 5.854], [9.974, 7.276, 9.605], [4.711, 6.505, 7.502], [6.698, 1.875, 10.993], [7.852, 10.403, 7.768], [1.445, 2.807, 16.235], [9.651, 4.77, 6.398], [9.295, 4.494, 7.97], [0.536, 6.124, 9.142], [6.132, 10.405, 5.81], [3.072, 6.178, 5.568], [9.258, 2.179, 12.233], [4.128, 8.732, 6.038], [7.008, 7.414, 7.588], [8.808, 6.131, 6.064], [6.715, 4.896, 8.352], [2.352, 7.602, 7.634], [0.635, 0.965, 13.769], [8.712, 0.802, 5.412], [8.735, 1.685, 14.687], [2.51, 1.845, 7.723], [8.979, 1.058, 10.017], [6.668, 8.71, 11.736], [0.218, 5.282, 15.899], [8.839, 1.812, 23.401], [2.561, 6.999, 18.612], [9.03, 10.534, 19.314], [4.584, 7.682, 14.253], [6.849, 1.509, 16.288], [8.809, 3.562, 21.446], [10.107, 1.916, 19.79], [4.975, 10.552, 17.832], [1.154, 8.798, 23.474], [8.82, 7.233, 16.91], [4.476, 7.08, 17.903], [9.494, 5.332, 19.662], [4.963, 5.3, 21.931], [8.842, 8.804, 23.41], [8.806, 10.551, 21.454], [2.215, 5.054, 19.067], [6.083, 3.553, 21.634], [3.593, 1.804, 23.413], [8.812, 7.062, 21.445], [4.807, 1.805, 19.826], [0.839, 7.056, 21.645], [3.409, 3.548, 19.389], [0.45, 7.907, 15.307], [2.357, 1.753, 18.952], [3.594, 8.795, 23.401], [7.553, 7.053, 23.027], [2.421, 4.624, 14.584], [10.219, 5.308, 21.932], [7.6, 1.583, 19.177], [4.949, 9.007, 19.86], [7.547, 3.558, 23.027], [3.56, 7.033, 21.453], [5.691, 5.363, 18.07], [3.559, 10.486, 19.358], [10.219, 8.803, 21.944], [3.553, 10.557, 21.456], [3.554, 3.544, 21.447], [3.592, 5.291, 23.407], [10.22, 1.805, 21.939], [1.152, 1.806, 23.469], [1.15, 5.306, 23.465], [7.55, 10.555, 23.035], [5.897, 8.594, 18.163], [2.45, 6.602, 16.475], [0.831, 3.555, 21.648], [2.304, 10.551, 23.044], [6.404, 8.801, 23.458], [0.832, 10.553, 21.661], [8.696, 3.477, 19.293], [6.309, 8.399, 13.786], [6.398, 5.304, 23.456], [6.982, 6.783, 18.71], [8.84, 5.312, 23.398], [3.988, 5.978, 15.056], [5.944, 1.908, 18.084], [2.41, 8.983, 18.895], [5.563, 5.351, 15.992], [2.302, 7.047, 23.038], [9.049, 7.182, 18.999], [7.737, 9.236, 18.583], [4.962, 1.805, 21.937], [9.966, 8.79, 19.839], [6.4, 1.81, 23.46], [10.284, 0.288, 17.72], [7.114, 3.897, 18.094], [4.97, 8.799, 21.934], [0.639, 2.006, 17.896], [6.078, 10.554, 21.65], [8.106, 7.672, 14.349], [2.303, 3.551, 23.036], [6.085, 7.05, 21.636], [4.843, 5.027, 19.821], [7.962, 4.069, 15.617], [6.507, 8.409, 16.102], [5.25, 1.201, 13.23], [4.539, 9.818, 11.099], [4.588, 3.433, 17.75], [10.079, 7.05, 13.345], [1.709, 9.983, 12.924], [6.949, 3.875, 13.401], [2.551, 4.213, 12.224], [1.253, 6.288, 12.136], [0.656, 10.059, 15.735], [0.875, 0.239, 10.316], [9.654, 3.285, 17.594]]}, "run_times": ["melt and quench of 2 cells with the learned potential PET-MAD, 64 runs (157 atoms): 2,708 to 5,599 s each on 4 vCPUs (AMD EPYC, Intel Xeon).", "r²SCAN relaxation, 125 runs (157 atoms): 108 to 845 s each on 16 vCPUs (AMD EPYC, Intel Xeon).", "HSE06 single point, 4 runs (157 atoms): 424 to 968 s each on 16 vCPUs (AMD EPYC, Intel Xeon)."]}